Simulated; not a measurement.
{"formula": "ZrAu5", "space_group": "P-62m", "property": "electric field gradients and quadrupole couplings", "method": {"name": "r²SCAN", "program": "dft", "known_error": "These runs use's own PAW data, which differ from the ground state's."}, "notes": ["The gradients are for atoms at rest. Vzz is the tensor's principal value of largest size. A coupling is the size of eQVzz/h, for the isotope's tabulated quadrupole moment Q (Stone, IAEA, INDC(NDS)-0833, 2021). A site's number counts its element's sites in the structure's order.", "Spin–orbit coupling is left out, which can move the gradients at and beside Au. In our tests it moved some heavy elements' by next to nothing, and Bi's in Bi₂Se₃ by over half."], "caution": "Some of these results are doubtful; see the notes after them.", "structure": {"cell": {"a": 5.028, "c": 4.952}, "sites": [["Zr", "1a", 0, 0, 0], ["Au", "2c", "1/3", "2/3", 0], ["Au", "3g", 0.3258, 0, 0.5]], "relaxed_in": "r²SCAN", "starting_structure": "a calculated one from the Alexandria database"}, "values": {"sites": {"Zr": {"Vzz_1e21_V_per_m2": 2.78, "asymmetry": 0.0, "isotope": "91Zr", "quadrupole_coupling_size_MHz": 11.8, "highest_NQR_line_MHz": 3.55}, "Au1": {"Vzz_1e21_V_per_m2": 1.58, "asymmetry": 0.0, "Vzz_axis": "along c", "isotope": "197Au", "quadrupole_coupling_size_MHz": 20.8, "highest_NQR_line_MHz": 10.4}, "Au2": {"Vzz_1e21_V_per_m2": 8.05, "asymmetry": 0.22, "Vzz_axis": "along c", "isotope": "197Au", "quadrupole_coupling_size_MHz": 106, "highest_NQR_line_MHz": 53.7}}}, "ground_state": {"method": "r²SCAN", "program": "dft", "energy_above_hull_meV_per_atom": 54, "magnetic_order": "none"}, "notes_on_the_results": {"notes": ["At Au1, a coarser mesh of k-points changes the gradient by 7%.", "By Löwdin's projections in the DFT code, Au1's d orbitals hold 9.64 electrons, and dxy + dx²−y² − (dxz + dyz)/2 − dz² is −0.08, with z along the axis of Vzz; Au2's d orbitals hold 9.70 electrons, and dxy + dx²−y² − (dxz + dyz)/2 − dz² is +0.05, with z along the axis of Vzz. These counts move charge from anions to cations, so they compare only between sites with like neighbours, and to about 0.03 electron. A positive imbalance makes Vzz more positive, but uneven p orbitals, which aren't counted, often outweigh it.", "The gradient at Au1 and Au2 is less sure than the known error says. Those of linear gold(I) were 11 to 38% too small, and those of square-planar gold(III) up to 1.9 mm/s off, most of all where the measured one is near zero.", "At Zr, a coarser mesh of k-points may change the gradient by up to a quarter, or by 0.04 × 10²¹ V/m² where it is small."]}, "run_times": {"this_property": ["r²SCAN single point with electric field gradients (6 atoms, 4,352 k-points): 94 s on 4 vCPUs (Intel Xeon).", "r²SCAN single point with electric field gradients on a coarser k-mesh as a check (6 atoms, 13×13×13 k-mesh): 1.9 min on 4 vCPUs (Intel Xeon).", "r²SCAN single point (6 atoms, 10×10×10 k-mesh): 25 s on 4 vCPUs (AMD EPYC).", "Together these used 16 vCPU-minutes."]}}